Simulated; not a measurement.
{"formula": "VMoPt2", "space_group": "P4/mmm", "property": "magnetocrystalline anisotropy and orbital moments", "method": {"name": "r²SCAN with spin–orbit coupling, in the projected form, by second variation, summed by tetrahedra", "program": "dft", "known_error": "On 20 ferromagnetic metals in our tests, given their measured structures and orders, it had the measured easy direction for 16 and the anisotropy constant within a factor of two for 10, but another order can reverse its sign. r²SCAN has no unique form for spins that can tilt. On 60 random magnets with small cells, in the DFT code but with smearing, older PAW data and coarser k-meshes, the spin–orbit part in its multicollinear form, which we trust less, differed from the projected form's by a median of 21%, and had the other sign for 6. In the projected form, second variation came within 10% of self-consistent runs for 56 of the 58 of those that had both."}, "notes": ["In the calculated order, spins are opposed in all of the Mo–V pairs at 2.70 Å and in none of the Mo–Mo pairs at 3.82 Å. The real crystal's pattern can be another.", "With so heavy an element, second variation can be a third off a self-consistent result.", "The anisotropy is for 0 K, and includes the dipolar energy. We haven't tested the orbital moments against measurements.", "The remaining notes are on the crystal's structure and ground state.", "r²SCAN can give a metal moments that are too large, or that the real one lacks, and can choose the wrong order."], "values": {"anisotropy_constant_MJ_per_m3": -3.07, "anisotropy_energy_meV_per_magnetic_atom": -0.56, "easy_plane_at_right_angles_to": "c", "direction_is_clear_of_the_k_point_error": true, "spin_magnetisation_T": 0.08, "orbital_moments_μB": {"spins along c": {"V": -0.018, "Mo": -0.009, "Pt": 0.01}, "spins along a": {"V": 0.0, "Mo": 0.012, "Pt": 0.005}}}, "structure": {"cell": {"a": 3.819, "c": 4.033}, "sites": [["V", "1a", 0, 0, 0], ["Mo", "1c", 0.5, 0.5, 0], ["Pt", "2e", 0, 0.5, 0.5]], "relaxed_in": "r²SCAN", "starting_structure": "a calculated one from the Alexandria database"}, "ground_state": {"method": "r²SCAN", "program": "dft", "energy_above_hull_meV_per_atom": 58, "magnetic_order": "ferrimagnetic"}, "notes_on_the_results": {"notes": ["Spin–orbit coupling is added to the collinear state by second variation. In r²SCAN the spin moments within atomic spheres are V 1.13, Mo −0.64, Pt −0.05 μB. The magnetic atoms are taken to be those of V and Mo.", "The spins lie in the plane at right angles to c. Along c they cost 0.56 meV per magnetic atom more, so K = −3.07 MJ/m³, to within about 0.08 from the k-points and how they are summed.", "In meV per magnetic atom, the energy along a less that along c is made of −0.55 from spin–orbit coupling in second variation with smearing, −0.02 from removing the smearing and +0.01 from the dipolar fields between the atoms (without a sample's shape). Half the change in each element's spin–orbit energy is V +0.02, Mo +0.06, Pt −0.60. That splits what two elements cause together equally between them, and would add up to the first part if second order were exact.", "Orbital moments are means over a site's atoms, projected on orthogonalised (Löwdin) atomic orbitals, in second variation, and positive where parallel to the atom's spin.", "The anisotropy field 2|K|/M would be 93.7 T, but no field, magnetic hardness or energy product is given as a value where μ₀M is under 0.2 T.", "The dipolar part is summed over the spin density of the run without spin–orbit coupling. It leaves out each atom's field on itself, taking an atom to be all the points that lie nearest to it.", "In its projected form, r²SCAN sees the spin density only along the direction that is being tested, so a tilt of the spins away from that direction has no exchange field.", "The finest k-mesh has 5,488 points. The directions' energies are summed on it by tetrahedra, which have no smearing but converge more slowly with the k-mesh. The density, the spin and orbital moments and the elements' shares have a Gaussian smearing of 0.1 eV. The PAW data and the cutoff, of 627 eV, are the defaults of the DFT code."]}, "run_times": {"this_property": ["r²SCAN single point (4 atoms, 686 k-points, spin-polarised): 13 s on 4 vCPUs (Intel Xeon).", "NumPy and SciPy, dipolar sum over the spin density: 1 s on 4 vCPUs (Intel Xeon).", "r²SCAN single point with force-theorem magnetic anisotropy, continued from the converged state (4 atoms, 686 k-points, 5,488-point k-mesh for the non-self-consistent bands, spin-polarised): 2.3 min on 4 vCPUs (Intel Xeon).", "Together these used 10 vCPU-minutes."]}}